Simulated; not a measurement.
{"formula": "CePd2Al8", "space_group": "C2/m", "property": "relaxed structure and formation energy", "method": {"name": "r²SCAN", "program": "dft", "known_error": "On alloys and other crystals with few anions or none in our tests, it missed measured formation enthalpies by 0.05 eV per atom and volumes by 1.5% on average."}, "notes": ["A learned potential took the relaxation's first steps, and DFT finished it. No distortion of lower symmetry was looked for, except any that an order of spins or orbitals brings, so the crystal may be unstable against one.", "The hull is built from a list of measured and predicted phases of these elements, in the same method. Most of those were relaxed by a learned potential and then loosely by DFT, which in a few left the potential's cell as it was.", "In our tests the cohesive energies of 22 transition metals missed by 0.4 eV per atom on average, and a compound carries its elements' errors in proportion.", "The states at the Fermi level are averaged over about 0.1 eV.", "A label such as Al1 counts that element's sites, in the structure's order.", "The formation energy is relative to fcc Ce, fcc Pd (ferromagnetic in r²SCAN, unlike the real metal; the moments lower it by about 10 meV per atom) and fcc Al.", "Our list of phases has no other structure of this formula, so none was compared.", "r²SCAN leaves the 4f electron of trivalent Ce at the Fermi level, which can make an insulator a metal. A partly filled 4f shell has several states in r²SCAN, and a calculation can end in one that is up to 0.1 eV per atom above the lowest.", "r²SCAN can give a metal moments that are too large, or that the real one lacks, and can choose the wrong order.", "The moment on Ce is the spin alone, without the orbital moment, which opposes the spin and is usually larger."], "caution": "Some of these results are doubtful; see the notes after them.", "structure": {"cell": {"a": 11.534, "b": 4.413, "c": 9.133, "beta": 123.21}, "sites": [["Ce", "2a", 0, 0, 0], ["Pd", "4i", 0.1916, 0, 0.7675], ["Al", "4i", 0.0693, 0, 0.4157], ["Al", "4i", 0.2934, 0, 0.3683], ["Al", "4i", 0.3407, 0, 0.1029], ["Al", "4i", 0.3768, 0, 0.7039]], "relaxed_in": "r²SCAN", "before_relaxation": {"source": "a calculated one from the Open Quantum Materials Database", "space_group": "C2/m", "cell": {"a": 11.521, "b": 4.462, "c": 9.2, "beta": 123.21}, "sites": [["Ce", "2a", 0, 0, 0], ["Pd", "4i", 0.1929, 0, 0.7686], ["Al", "4i", 0.0697, 0, 0.4159], ["Al", "4i", 0.2979, 0, 0.3705], ["Al", "4i", 0.34, 0, 0.1031], ["Al", "4i", 0.377, 0, 0.7014]]}}, "values": {"formation_energy_eV_per_atom": -0.579, "energy_above_hull_meV_per_atom": 0, "cohesive_energy_eV_per_atom": 4.3, "band_gap_eV": 0.0, "states_at_fermi_level_per_eV_per_atom": 0.21, "unenhanced_sommerfeld_coefficient_mJ_per_K2_per_mol_of_atoms": 0.5, "density_g_per_cm3": 4.86, "volume_Å3_per_atom": 17.68, "magnetic_order": "antiferromagnetic", "kind_of_order_is_decided_in_this_method": false, "net_moment_μB_per_formula_unit": 0.0, "dimensions_of_bonding": 3, "is_polar": false, "nearest_neighbours_Å": {"Pd–Al": 2.5, "Ce–Al": 3.16}, "neighbours": {"Ce": "14 Al at 3.16 to 3.50 Å", "Pd": "8 Al at 2.50 to 2.71 Å", "Al1": "2 Pd at 2.52 and 2.71 Å, 7 Al at 2.68 to 3.05 Å and 1 Ce at 3.42 Å", "Al2": "2 Pd at 2.58 Å, 7 Al at 2.66 to 2.85 Å and 1 Ce at 3.21 Å", "Al3": "3 Pd (1 at 2.56 and 2 at 2.62 Å), 4 Al (1 at 2.73, 1 at 2.76 and 2 at 2.91 Å) and 3 Ce (2 at 3.32 and 1 at 3.50 Å) [2 more Al at 3.42 Å]", "Al4": "1 Pd at 2.50 Å, 7 Al at 2.66 to 3.05 Å and 2 Ce at 3.16 Å"}, "shortest_distances_of_other_pairs_Å": {"Ce–Pd": 3.71}, "lowest_mixture_of_other_formulas": [{"formula": "Ce4Pd9Al24", "space_group": "P-1", "share_of_atoms": 0.748, "formation_energy_eV_per_atom": -0.723, "structure_is_by_analogy": true}, {"formula": "Al", "share_of_atoms": 0.205}, {"formula": "Ce3Al11", "space_group": "Immm", "share_of_atoms": 0.047, "formation_energy_eV_per_atom": -0.395, "structure_is_from": "the Materials Project"}], "energy_above_that_mixture_meV_per_atom": -20}, "notes_on_the_results": {"notes": ["The relaxed crystal is itself among the listed phases, one from OQMD.", "The magnetic order is undecided, since the lowest states are too close to rank with confidence."]}, "run_times": {"relaxation_and_ground_state": ["r²SCAN single point, 2 runs (11 atoms): 21 s (240 k-points, light settings) and 35 s (48 k-points, spin-polarised) on 4 vCPUs (AMD EPYC).", "r²SCAN single point, 9 runs (spin-polarised): from 35 s (11 atoms, 240 k-points, light settings) to 2.6 min (22 atoms, 120 k-points, light settings) on 16 vCPUs (AMD EPYC), summing to 10 min.", "r²SCAN relaxation, 4 runs (spin-polarised): from 92 s (11 atoms, 200 k-points, 6 steps) to 2.8 min (22 atoms, 288 k-points, 4 steps) on 16 vCPUs (AMD EPYC), summing to 9.1 min.", "r²SCAN single point with band energies (22 atoms, 288 k-points, bands at 201 k-points, spin-polarised): 2.2 min on 16 vCPUs (AMD EPYC).", "Together these used 5.8 vCPU-hours."]}}